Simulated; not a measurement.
{"formula": "Ra2CuBr6", "space_group": "P2_1/c", "property": "relaxed structure and formation energy", "method": {"name": "r²SCAN+U+rVV10 (U = 3 eV on Cu)", "program": "dft", "known_error": "On oxides, oxysalts and halides of mono- and divalent Cu in our tests, each left out of the fit of its elements' energies, it missed measured formation enthalpies by 0.02 eV per atom on average."}, "notes": ["The values with spin–orbit coupling rest on a further run, with no atom moved and the spins started along c. All the others leave it out.", "The hull is built from a list of measured and predicted phases of these elements, in the same method. Most of those were relaxed by a learned potential and then loosely by DFT, which in a few left the potential's cell as it was.", "The energies of the metals with a U, and of O₂, F₂ and Cl₂, each have a shift that is fitted to measured formation enthalpies.", "A label such as Br1 counts that element's sites, in the structure's order.", "The formation energy is relative to bcc Ra, Cu's fitted energy and solid Br₂.", "Our list of phases has no other structure of this formula, so none was compared.", "Nearly all the compounds of Ra from which the hull is built are copies of like elements' compounds, so a missing competing phase is likelier than usual.", "Radium has no stable isotope, so this crystal is radioactive.", "In our tests on five chlorides and bromides, the gap in r²SCAN with a U was up to 1.5 eV too narrow.", "r²SCAN+U+rVV10 can choose the wrong magnetic order, or give one to a crystal that really has none."], "caution": "Some of these results are doubtful; see the notes after them.", "values": {"formation_energy_eV_per_atom": -1.805, "energy_above_hull_meV_per_atom": 19, "band_gap_eV": 1.01, "gap_is_direct": false, "least_direct_gap_eV": 1.14, "density_g_per_cm3": 5.55, "volume_Å3_per_atom": 33.1, "magnetic_order": "ferromagnetic", "kind_of_order_is_decided_in_this_method": false, "net_moment_μB_per_formula_unit": 1.0, "formation_energy_with_spin_orbit_eV_per_atom": -1.8, "band_gap_with_spin_orbit_eV": 0.97, "dimensions_of_bonding": 3, "is_polar": false, "nearest_neighbours_Å": {"Cu–Br": 2.44, "Ra–Br": 3.34}, "neighbours": {"Ra": "9 Br at 3.34 to 3.70 Å", "Cu": "6 Br (2 at 2.44, 2 at 2.50 and 2 at 3.01 Å) [CuBr₆ octahedron, uneven bonds, angles 85 to 95°]", "Br1": "1 Cu at 2.44 Å and 3 Ra (1 at 3.41, 1 at 3.44 and 1 at 3.70 Å)", "Br2": "1 Cu at 3.01 Å and 3 Ra (1 at 3.34 and 2 at 3.38 Å)", "Br3": "1 Cu at 2.50 Å and 3 Ra (2 at 3.37 and 1 at 3.45 Å)"}, "lowest_mixture_of_other_formulas": [{"formula": "RaBr2", "space_group": "Pnma", "share_of_atoms": 0.667, "formation_energy_eV_per_atom": -2.511, "structure_is_by_analogy": true}, {"formula": "CuBr2", "space_group": "C2/m", "share_of_atoms": 0.333, "formation_energy_eV_per_atom": -0.451, "structure_is_from": "the Materials Project"}], "energy_above_that_mixture_meV_per_atom": 19}, "structure": {"cell": {"a": 6.852, "b": 8.542, "c": 12.182, "beta": 123.34}, "sites": [["Ra", "4e", 0.2898, 0.1072, 0.7383], ["Cu", "2a", 0, 0, 0], ["Br", "4e", 0.1658, 0.0052, 0.2361], ["Br", "4e", 0.2294, 0.6864, 0.0411], ["Br", "4e", 0.3399, 0.1544, 0.0344]], "relaxed_in": "r²SCAN+U+rVV10 (U = 3 eV on Cu)", "before_relaxation": {"source": "a guess, made by putting other elements into another crystal's structure, with its cell estimated from like compounds, by learned potentials and a fit to DFT's volumes", "space_group": "P2_1/c", "cell": {"a": 7.214, "b": 8.384, "c": 12.29, "beta": 124.14}, "sites": [["Ra", "4e", 0.2806, 0.0996, 0.7473], ["Cu", "2a", 0, 0, 0], ["Br", "4e", 0.1745, 0.0036, 0.2405], ["Br", "4e", 0.223, 0.7, 0.0416], ["Br", "4e", 0.3396, 0.1662, 0.037]]}}, "notes_on_the_results": {"notes": ["DFT reaches this structure both by itself and after a learned potential has taken the relaxation's first steps. No distortion of lower symmetry was looked for, except any that an order of spins or orbitals brings, so the crystal may be unstable against one.", "The lowest orders that were compared lie within 1 meV per magnetic atom of each other, so in this method the crystal would order only below about 10 K, if at all, unless other pairs of spins couple more strongly.", "Through its 9 Br, Ra shares faces with 2 Ra and 2 Cu, edges with 2 Ra and 1 Cu, and corners with 8 Ra and 1 Cu. Through its 6 Br, Cu shares faces with 4 Ra, edges with 2 Ra, and corners with 2 Ra.", "The relaxed crystal is itself among the listed phases, one built by analogy with a form of Ba₂CuBr₆.", "The magnetic order is undecided, since the lowest states are too close to rank with confidence.", "Occupations of the d shells' natural orbitals, out of 1 for each spin, with U = 3 eV on Cu: Cu, majority 1.00 × 4, 0.99 and minority 1.00 × 3, 0.99, 0.55.", "The electrons with a U may settle in several states, and this is the lowest that a search found in this cell.", "The band gap runs from the top of the valence bands at Γ in the majority spin to the bottom of the conduction bands at Γ in the other. The least direct gap within one spin lies at a point near k = (0, 0, 0.17). Here k is in the reciprocal axes of the conventional cell."]}, "run_times": {"relaxation_and_ground_state": ["The learned potential PET-MAD, first guess at the structure, which DFT may not use (18 atoms): 11 s on 4 vCPUs (Intel Xeon).", "r²SCAN+U+rVV10 single point, 20 runs (spin-polarised): from 26 s (18 atoms, 24 k-points, light settings) to 2.4 min (36 atoms, 36 k-points) on 16 vCPUs (Intel Xeon), summing to 21 min.", "r²SCAN+U+rVV10 single point, 3 runs (18 atoms, light settings): from 58 s (12 k-points, spin-polarised) to 67 s (24 k-points) on 4 vCPUs (Intel Xeon), summing to 3.1 min.", "r²SCAN+U+rVV10 search for the lowest filling of the orbitals, 3 runs (18 atoms, spin-polarised, light settings): from 59 s to 3.3 min (both of those: 4 k-points) on 4 vCPUs (Intel Xeon), summing to 5.3 min.", "r²SCAN+U+rVV10 relaxation, 3 runs (18 atoms, spin-polarised): from 84 s (36 k-points, 2 steps) to 14 min (36 k-points, 21 steps) on 16 vCPUs, summing to 17 min.", "r²SCAN+U+rVV10 single point with band energies, 3 runs (18 atoms, spin-polarised): from 41 s (12 k-points, bands at 17 k-points) to 1.8 min (72 k-points, bands at 54 k-points) on 16 vCPUs (Intel Xeon), summing to 3.5 min.", "r²SCAN+U+rVV10+SOC single point with band energies (18 atoms, 12 k-points, bands at 17 k-points): 3.7 min on 16 vCPUs (Intel Xeon).", "Together these used 13 vCPU-hours."]}}